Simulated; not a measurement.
{"material": "amorphous Ge₄₉Sb₁₅S₃₆", "family": "infrared chalcogenide glasses", "design": {"base": "Ge", "second": "Sb", "second_percent": 15, "third": "S", "third_percent": 36, "fourth": null, "fourth_percent": 0}, "nominal_atomic_percent": {"Ge": 49.0, "S": 36.0, "Sb": 15.0}, "method": "One cell of this glass, which learned potentials quenched from the melt and DFT then relaxed. One cell's values scatter about the glass's. The melts were cooled under a load, which was chosen to bring six trial glasses near their measured densities. So fast a quench leaves more disorder than a real glass has, and the composition may really crystallise or unmix. VASP then calculated the cells in r²SCAN+rVV10 at one k-point, without spin. A cell counts as relaxed if no force is over 0.15 eV/Å. A learned potential proposes how the ions follow a strain or a field, and directions in which it slides are pinned. That can leave one cell's modulus a fifth too high. The moduli are Voigt's averages, an upper bound. Neighbours are counted within 0.4 Å of the sum of their covalent radii but not across four-membered rings, and their means are over the atoms. The mean bond length averages each kind of bond's median. The formation energy is from the elements' crystals and molecules, whose runs had their own cutoff and k-meshes, with no correction. The electrons' responses are plain r²SCAN's. The spectrum is of independent electrons on a finer mesh, with the empty bands raised by HSE06's shift. Tauc's line is fitted where α is 100,000 to 400,000 per cm. The index is at 1550 nm, from that spectrum alone. The index leaves out the defects' absorption, below the Tauc gap or under 0.25 eV in r²SCAN. A nearly gapless cell's index can be a fifth from the others'.", "check_against_measurements": {"summary": "Against measurements on chalcogenide films and glasses, this method's mean error, and its root-mean-square error in a change, were: density 3% low and 4% (32 cases, and 1 with no value); Young's modulus 14% low and 20% (32 cases); index 7% high and 11% (18 cases); dielectric constant κ 4% high and 24% (8 cases, and 2 with no value); Tauc gap 22% low and 29% (27 cases). Over amorphous materials of all sorts, they were 1% high and 2% for 50 bond lengths, and 1% high and 13% for 53 coordination numbers. Between like materials the Tauc gap did no better than predicting no change. There were too few cases to judge dielectric constant κ. No formation energy or thermal conductivity was compared.", "properties": {"density": {"bar": "met", "least_change_taken_as_resolved": "10%"}, "Young's modulus": {"bar": "missed, with an error in a change of 20%, against a bar of 13% and 44% for predicting no change", "least_change_taken_as_resolved": "22%"}, "refractive index": {"bar": "missed, with an error in a change of 11%, against a bar of 3.5% and 22% for predicting no change", "least_change_taken_as_resolved": "13%"}, "mean bond length": {"bar": "missed, with an error in a change of 2.7% among films, against a bar of 2% and 22% for predicting no change", "least_change_taken_as_resolved": "4%"}, "mean coordination number": {"bar": "missed, with an error in a change of 13% (15% among films), against a bar of 10% and 69% for predicting no change", "least_change_taken_as_resolved": "17%"}}, "failed": {"Tauc gap, between like materials": "an error in a change of 29%, against a bar of 9% and 24% for predicting no change"}}, "atoms_in_the_cell": {"Ge": 50, "S": 37, "Sb": 16}, "density_g_per_cm3": 4.209, "youngs_modulus_gpa": 38.302, "mean_coordination": 3.126, "mean_bond_length_angstrom": 2.441, "formation_energy_ev_per_atom": -0.062, "bulk_modulus_gpa": 23.353, "shear_modulus_gpa": 15.613, "failures": [], "structure_from_the_learned_potential": {"cubic_cell_side_angstrom": 13.911, "positions_angstrom": {"Ge": [[0.988, 1.453, 10.87], [9.034, 3.305, 8.168], [4.8, 0.949, 2.142], [6.139, 5.99, 0.732], [11.191, 9.003, 1.879], [8.755, 8.259, 4.932], [10.693, 13.435, 0.185], [6.04, 12.113, 13.671], [5.483, 11.372, 3.491], [9.033, 10.308, 8.126], [7.756, 7.683, 0.016], [1.023, 4.107, 12.038], [9.766, 4.554, 6.192], [12.439, 6.543, 11.768], [7.249, 0.51, 13.076], [1.933, 1.809, 3.884], [13.076, 6.174, 3.962], [2.679, 4.352, 10.312], [9.828, 7.072, 1.209], [8.808, 6.69, 6.868], [1.355, 3.47, 7.679], [11.072, 9.077, 5.777], [7.547, 13.378, 9.296], [9.309, 2.037, 3.156], [2.07, 8.638, 5.319], [0.149, 12.318, 7.997], [1.473, 5.462, 0.851], [12.546, 2.375, 4.564], [12.304, 9.902, 12.425], [12.745, 2.662, 2.119], [10.327, 3.572, 13.248], [7.41, 12.919, 4.215], [7.313, 10.089, 0.677], [6.659, 6.022, 7.782], [12.518, 8.595, 3.891], [7.939, 3.593, 12.455], [11.482, 5.696, 0.032], [13.127, 5.056, 1.741], [4.006, 10.254, 5.185], [11.649, 13.582, 10.057], [10.335, 7.577, 10.925], [5.435, 9.207, 6.868], [7.517, 0.391, 6.311], [10.667, 1.898, 1.114], [2.659, 7.029, 2.302], [1.592, 6.38, 4.386], [4.195, 12.713, 10.59], [2.732, 10.506, 8.104], [2.714, 4.135, 4.59], [9.967, 8.003, 8.554]], "S": [[2.689, 2.202, 9.426], [2.628, 0.095, 12.05], [9.218, 13.362, 12.415], [4.448, 5.93, 13.159], [13.621, 0.531, 9.053], [4.594, 12.442, 1.64], [0.325, 1.008, 5.261], [8.082, 11.269, 9.902], [1.753, 5.565, 8.724], [7.517, 9.989, 6.405], [6.622, 2.406, 5.719], [1.121, 6.323, 12.728], [13.404, 8.544, 11.055], [3.78, 0.543, 4.177], [1.445, 8.822, 7.456], [2.23, 9.187, 1.886], [9.336, 11.765, 3.936], [4.744, 9.915, 8.888], [9.915, 4.49, 9.8], [12.968, 9.262, 0.554], [10.647, 1.111, 4.781], [6.251, 0.383, 10.941], [4.657, 11.123, 12.226], [1.584, 11.494, 9.699], [6.352, 9.494, 2.638], [11.819, 2.466, 11.96], [11.969, 8.034, 7.568], [9.884, 6.066, 3.236], [7.43, 0.606, 2.609], [10.12, 9.526, 12.125], [5.018, 7.028, 6.586], [12.022, 11.43, 8.997], [3.06, 11.889, 6.369], [6.018, 13.331, 7.651], [7.259, 4.055, 0.749], [3.404, 3.436, 6.552], [4.492, 4.09, 3.231]], "Sb": [[10.884, 11.653, 6.712], [0.737, 10.146, 3.609], [5.148, 6.47, 3.122], [5.166, 4.504, 11.264], [2.713, 3.239, 0.069], [6.359, 3.351, 8.016], [12.694, 4.152, 10.373], [8.177, 4.333, 4.068], [12.423, 4.615, 6.066], [1.024, 1.358, 1.403], [8.207, 6.312, 11.705], [12.765, 12.593, 12.463], [9.673, 11.203, 1.574], [5.946, 7.014, 10.147], [9.618, 0.666, 8.012], [1.462, 12.701, 13.8]]}}, "structure_relaxed_by_dft": {"cubic_cell_side_angstrom": 13.872, "positions_angstrom": {"Ge": [[0.935, 1.309, 10.888], [9.032, 3.285, 8.153], [4.801, 1.099, 2.187], [6.118, 5.963, 0.758], [11.151, 8.966, 1.795], [8.703, 8.218, 4.823], [10.837, 13.463, 0.158], [6.09, 12.184, 13.659], [5.491, 11.406, 3.448], [8.986, 10.279, 8.128], [7.729, 7.651, 13.85], [0.761, 3.83, 12.225], [9.724, 4.577, 6.177], [12.539, 6.482, 11.723], [7.327, 0.619, 13.037], [1.874, 1.879, 3.896], [13.053, 6.209, 3.971], [2.494, 4.164, 10.492], [9.816, 7.01, 1.112], [8.724, 6.712, 6.813], [1.317, 3.453, 7.719], [11.01, 9.036, 5.722], [7.556, 13.348, 9.305], [9.298, 2.106, 3.16], [2.026, 8.722, 5.257], [0.149, 12.364, 7.885], [1.479, 5.442, 0.869], [12.488, 2.421, 4.598], [12.31, 9.819, 12.351], [12.785, 2.716, 2.161], [10.321, 3.538, 13.168], [7.421, 12.909, 4.21], [7.381, 10.134, 0.605], [6.601, 6.006, 7.752], [12.465, 8.598, 3.821], [7.908, 3.545, 12.487], [11.519, 5.63, 13.849], [13.096, 5.099, 1.777], [4.007, 10.26, 5.113], [11.551, 13.272, 10.032], [10.365, 7.503, 10.887], [5.41, 9.2, 6.818], [7.535, 0.392, 6.326], [10.698, 1.956, 1.153], [2.655, 7.069, 2.281], [1.604, 6.437, 4.392], [4.2, 12.851, 10.572], [2.758, 10.592, 8.03], [2.679, 4.18, 4.646], [9.927, 7.96, 8.524]], "S": [[2.612, 2.068, 9.414], [2.665, 0.029, 12.166], [9.24, 13.336, 12.425], [4.393, 5.889, 13.188], [13.403, 0.518, 9.049], [4.602, 12.538, 1.649], [0.302, 1.068, 5.331], [8.015, 11.22, 9.922], [1.588, 5.489, 8.962], [7.478, 10.008, 6.375], [6.628, 2.404, 5.736], [1.123, 6.166, 12.621], [13.46, 8.526, 10.971], [3.787, 0.702, 4.236], [1.432, 8.912, 7.409], [2.3, 9.27, 1.868], [9.276, 11.637, 3.937], [4.74, 9.935, 8.835], [9.99, 4.617, 9.689], [12.982, 9.113, 0.509], [10.59, 1.142, 4.805], [6.278, 0.492, 10.91], [4.751, 11.195, 12.159], [1.648, 11.64, 9.595], [6.424, 9.57, 2.592], [11.506, 2.294, 11.673], [11.936, 7.975, 7.501], [9.838, 6.053, 3.177], [7.475, 0.65, 2.605], [10.115, 9.469, 12.061], [4.91, 7.018, 6.613], [12.09, 11.207, 8.842], [3.101, 11.948, 6.283], [6.007, 13.318, 7.665], [7.099, 3.94, 0.782], [3.412, 3.65, 6.656], [4.493, 4.154, 3.301]], "Sb": [[10.835, 11.585, 6.68], [0.688, 10.217, 3.517], [5.151, 6.533, 3.136], [5.045, 4.386, 11.321], [2.58, 3.087, 0.234], [6.333, 3.346, 8.04], [12.537, 4.058, 10.245], [8.132, 4.364, 4.037], [12.384, 4.683, 6.092], [0.929, 1.136, 1.544], [8.155, 6.292, 11.651], [12.912, 12.409, 12.36], [9.713, 11.245, 1.544], [5.817, 6.883, 10.141], [9.659, 0.655, 8.024], [1.662, 11.882, 13.247]]}}, "run_times": ["melt and quench on a learned NEP in LAMMPS, and an anneal on PET-MAD-S 1.6, 6 runs (97 to 103 atoms): 813 to 1,498 s each on 4 vCPUs (AMD EPYC, Intel Xeon).", "r²SCAN+rVV10 relaxation in VASP, 6 runs (97 to 103 atoms): 538 to 1,051 s each on 16 vCPUs (AMD EPYC).", "r²SCAN response to a field in VASP, with no result, 2 runs: 141 to 2,929 s each on 16 vCPUs (AMD EPYC, Intel Xeon).", "r²SCAN+rVV10 elastic constants in VASP, 6 runs (97 to 103 atoms): 567 to 1,402 s each on 16 vCPUs (AMD EPYC, Intel Xeon).", "HSE06 levels in VASP, 4 runs (97 to 103 atoms): 160 to 180 s each on 16 vCPUs (AMD EPYC).", "r²SCAN optical spectrum in VASP, 4 runs (97 to 103 atoms): 353 to 714 s each on 16 vCPUs (AMD EPYC, Intel Xeon).", "r²SCAN response to a field in VASP, 2 runs (103 atoms): 1,772 to 3,643 s each on 16 vCPUs (AMD EPYC, Intel Xeon).", "r²SCAN+rVV10 force constants in VASP, 2 runs (103 atoms): 674 to 685 s each on 16 vCPUs (AMD EPYC, Intel Xeon)."]}